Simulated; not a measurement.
{"material": "Y₂Au on AlAs(110)", "family": "metallic compounds on III–V and II–VI semiconductors", "design": {"semiconductor": "AlAs", "face": "(110)", "contact": "Y2Au"}, "name": "Y₂Au on AlAs(110)", "semiconductor": "AlAs", "semiconductor_face": "(110)", "contact": "Y2Au", "contact_structure": "relaxed from COD 2018284", "contact_space_group": "Pnma", "spin": "none, so any magnetic order is left out", "terminating_element": null, "segregated_element": null, "method": "Periodic cells of alternating semiconductor and contact, each with two interfaces and its own orientation of the contact, which takes the strain. The learned potential PET-MAD chose each cell's endings and arrangement. Our DFT code then relaxed all but the semiconductor's middle in r²SCAN (PAW, 480 eV). That build's own runs of the bulk crystals set its energies and levels against tables of the crystals' lattices, energies of formation and HSE06 band edges. Those tables and the comparison with measurements were made beforehand, with older builds of our DFT code. The potential searched cell 2 twice, on slabs with 6 and with 12 Å of the contact, and the first structure was kept unless the second was over 0.02 J/m² lower by that potential. A barrier joins r²SCAN's Fermi level to the bulk's HSE06 band edges through the electrostatic potential in that middle, with spin–orbit coupling in the valence edge. It and the interface energy are means of the cell's two interfaces. The interface energy is against the bulk semiconductor and the strained contact, whose strain energy is the learned potential's, at the chemical potentials given, which are in the middle of any range that is left free, and against the pure element for any added atoms. That with no reservoir has each cell at the potentials that favour it least, of those that the two crystals allow. A relaxation has settled once its forces are under 0.12 eV/Å and the next step promises under 0.03 eV, or once they are under 0.35 eV/Å and two steps have gained under 0.03 eV.", "check_against_measurements": {"summary": "This method failed its comparison with measurements on such contacts. Against 47 published barriers of cleanly laid contacts on III–V crystals, nearly all pure metals and two on an antimony-covered face, it was 0.30 eV off (root mean square), and 0.19 eV too low on average. The difference between two contacts on one crystal was 0.22 eV off, which is worse than the 0.17 eV of predicting none, though the difference between two semiconductors under one metal did beat that. These compounds, the ordered alloys and interface energies are unchecked. So these values are this method's, and aren't known to be a real contact's.", "properties": {}}, "notes": ["arsenic's chemical potential is against its layers as r²SCAN relaxed them, which lie much further apart than in grey arsenic", "every interface is clean and at 0 K; the search lets the outer 3 to 4 Å of each crystal mix, which for a reactive metal can take up most or all of the contact, as that may be only 11 Å thick", "the search is short and can miss the lowest arrangement, and the barriers have no image lowering or band bending", "the k-mesh is shifted to leave out the zone's centre, so states at a band's very edge aren't sampled; a negative barrier means that the Fermi level lies in the band, and its size is rough", "VASP supplied the band edges' small steps from the k-mesh to the true extrema, and the spin–orbit shift"], "caution": "Some of these results are doubtful; see the notes after them.", "electron_barrier_eV": 0.49, "hole_barrier_eV": 1.5, "hse06_band_gap_eV": 1.99, "interface_energy_J_per_m2": -0.65, "interface_energy_with_no_reservoir_J_per_m2": -0.13, "values_are": "means over the cells", "cells_without_a_result": 0, "barrier_standard_error_eV": 0.14, "barrier_standard_error_is": "from the difference between a cell's two interfaces", "chemical_potentials_against_the_elements_eV": {"Al": -0.63, "As": -0.63, "Y": -0.55, "Au": -1.1}, "cells": [{"contact_face": "(001)", "contact_strains_percent": [-1.2, -2.7], "area_angstrom2": 68.4, "formula": "Al38As43Au13Y28", "electron_barrier_eV": 0.48, "hole_barrier_eV": 1.51, "interface_energy_J_per_m2": -0.67, "rough_electron_barriers_at_the_semiconductors_upper_and_lower_faces_from_the_field_in_its_middle_eV": [0.22, 0.74], "k_mesh": [4, 4, 1], "largest_force_eV_per_angstrom": 0.034, "relaxation_settled": true, "thickest_mixed_layer_angstrom": 3.9, "contact_atoms": 41, "contact_atoms_over_3.6_angstrom_from_the_semiconductors": 17, "structure_from_the_learned_potential": {"lattice_angstrom": [[4.014, 5.676, 0.0], [-8.028, 5.676, 0.0], [-0.466, 1.934, 42.772]], "species": ["Y", "Y", "Au", "Au", "Au", "Au", "As", "Y", "Y", "Al", "Y", "Y", "As", "Y", "As", "As", "As", "As", "As", "Al", "Al", "Al", "As", "As", "Al", "Al", "Al", "As", "Al", "Al", "Al", "As", "As", "As", "Al", "As", "Al", "As", "Al", "As", "Al", "As", "Al", "As", "Al", "As", "Al", "As", "Al", "As", "Al", "As", "Al", "As", "Al", "As", "Al", "As", "Al", "As", "Al", "As", "Al", "As", "Al", "As", "Al", "As", "Al", "As", "Al", "As", "Al", "As", "Al", "As", "As", "As", "Al", "Al", "As", "Al", "Al", "Al", "As", "As", "As", "Al", "Y", "As", "Y", "Al", "Y", "Y", "Au", "As", "Y", "Y", "As", "Y", "Au", "Au", "Y", "Y", "Y", "Y", "Au", "Au", "Y", "Y", "Y", "Y", "Au", "Au", "Y", "Y", "Y", "Y", "Au", "Au", "Y", "Y"], "cartesian_positions_angstrom": [[0.964, 7.209, -18.409], [-1.937, 9.69, -18.213], [2.001, 3.509, -17.911], [-2.068, 6.625, -18.15], [-3.384, 4.291, -16.971], [-0.131, 5.082, -16.585], [-3.999, 10.372, -16.433], [0.041, 1.907, -16.394], [-4.01, 7.472, -16.116], [-0.015, 7.651, -15.55], [-1.997, 4.685, -14.432], [1.908, 4.748, -14.527], [-1.886, 1.845, -14.215], [-6.021, 4.691, -14.351], [-6.101, 7.513, -14.27], [-2.048, 7.508, -14.112], [0.008, 4.344, -12.151], [-3.992, 4.321, -12.142], [-4.02, 10.016, -12.158], [-1.974, 2.8, -11.946], [-6.023, 8.485, -12.002], [-2.003, 8.508, -11.887], [2.012, 7.065, -9.985], [-6.02, 7.067, -10.024], [0.01, 5.652, -10.075], [-4.009, 5.66, -10.08], [-4.015, 11.328, -10.082], [-1.998, 7.06, -9.96], [-2.003, 2.853, -8.001], [-6.019, 8.517, -8.018], [-2.005, 8.534, -7.99], [0.006, 4.258, -8.048], [-4.011, 4.265, -8.051], [-4.015, 9.936, -8.05], [-4.014, 5.676, -6.021], [-2.007, 7.095, -6.021], [-8.028, 5.676, -6.021], [-6.021, 7.095, -6.021], [0.0, 5.676, -6.021], [-2.007, 1.419, -6.021], [-2.007, 8.514, -4.014], [-4.014, 4.257, -4.014], [-6.021, 8.514, -4.014], [-4.014, 9.934, -4.014], [-2.007, 2.838, -4.014], [0.0, 4.257, -4.014], [-4.014, 5.676, -2.007], [-2.007, 7.095, -2.007], [0.0, 0.0, -2.007], [-6.021, 7.095, -2.007], [0.0, 5.676, -2.007], [-2.007, 1.419, -2.007], [-2.007, 8.514, 0.0], [-4.014, 4.257, 0.0], [-6.021, 8.514, 0.0], [-4.014, 9.934, 0.0], [-2.007, 2.838, 0.0], [0.0, 4.257, 0.0], [-4.014, 5.676, 2.007], [-2.007, 7.095, 2.007], [-8.028, 5.676, 2.007], [-6.021, 7.095, 2.007], [0.0, 5.676, 2.007], [-2.007, 1.419, 2.007], [-2.007, 8.514, 4.014], [-4.014, 4.257, 4.014], [2.007, 2.838, 4.014], [-4.014, 9.934, 4.014], [-2.007, 2.838, 4.014], [0.0, 4.257, 4.014], [-4.014, 5.676, 6.021], [-2.007, 7.095, 6.021], [-8.028, 5.676, 6.021], [-6.021, 7.095, 6.021], [0.0, 5.676, 6.021], [-2.007, 1.419, 6.021], [-4.115, 9.88, 7.98], [-4.002, 4.266, 7.988], [-1.982, 2.922, 7.949], [-2.042, 8.566, 7.987], [0.05, 4.311, 8.205], [-6.041, 8.355, 8.101], [3.837, 5.656, 9.926], [-3.728, 5.511, 10.068], [-2.008, 1.689, 10.077], [-2.107, 7.427, 10.143], [-5.998, 6.801, 10.164], [-0.082, 5.964, 10.244], [0.365, 3.148, 11.235], [-4.727, 10.01, 11.914], [-1.885, 9.966, 11.908], [-2.881, 3.381, 11.908], [-2.038, 6.167, 12.705], [1.472, 6.186, 13.079], [-0.818, 2.778, 13.763], [-4.655, 5.882, 13.876], [-5.146, 8.683, 14.224], [-3.618, 3.325, 14.956], [-0.717, 6.389, 15.14], [-7.325, 6.116, 15.116], [-2.462, 9.099, 15.801], [1.937, 5.936, 16.084], [-0.035, 3.79, 16.299], [-3.487, 6.526, 16.363], [-4.701, 9.619, 17.709], [-0.475, 6.942, 17.991], [-6.321, 7.295, 17.715], [-2.374, 4.39, 18.073], [-1.193, 1.588, 18.63], [-5.355, 4.517, 18.456], [0.767, 4.503, 20.069], [-3.313, 7.228, 19.934], [-4.327, 10.214, 20.572], [-0.133, 7.253, 20.86], [-6.616, 6.899, 20.739], [-2.516, 3.965, 20.886], [2.393, 6.654, 22.421], [-1.833, 9.401, 21.919], [-0.122, 3.351, 22.786], [-4.15, 6.015, 22.53], [-5.122, 8.916, 23.153], [-1.21, 6.047, 23.423]]}, "structure_relaxed_in_r2scan": {"lattice_angstrom": [[4.014, 5.676, 0.0], [-8.028, 5.676, 0.0], [-0.454, 1.876, 42.723]], "species": ["Y", "Y", "Au", "Au", "Au", "Au", "As", "Y", "Y", "Al", "Y", "Y", "As", "Y", "As", "As", "As", "As", "As", "Al", "Al", "Al", "As", "As", "Al", "Al", "Al", "As", "Al", "Al", "Al", "As", "As", "As", "Al", "As", "Al", "As", "Al", "As", "Al", "As", "Al", "As", "Al", "As", "Al", "As", "Al", "As", "Al", "As", "Al", "As", "Al", "As", "Al", "As", "Al", "As", "Al", "As", "Al", "As", "Al", "As", "Al", "As", "Al", "As", "Al", "As", "Al", "As", "Al", "As", "As", "As", "Al", "Al", "As", "Al", "Al", "Al", "As", "As", "As", "Al", "Y", "As", "Y", "Al", "Y", "Y", "Au", "As", "Y", "Y", "As", "Y", "Au", "Au", "Y", "Y", "Y", "Y", "Au", "Au", "Y", "Y", "Y", "Y", "Au", "Au", "Y", "Y", "Y", "Y", "Au", "Au", "Y", "Y"], "cartesian_positions_angstrom": [[0.944, 7.308, -18.37], [-2.031, 9.748, -18.287], [2.032, 3.571, -17.863], [-2.029, 6.704, -18.13], [-3.53, 4.407, -16.955], [-0.111, 5.112, -16.599], [-3.993, 10.383, -16.405], [0.102, 1.914, -16.451], [-3.996, 7.508, -16.081], [-0.056, 7.65, -15.544], [-1.984, 4.687, -14.485], [1.91, 4.768, -14.492], [-1.896, 1.86, -14.26], [-5.991, 4.698, -14.368], [-6.114, 7.493, -14.234], [-2.037, 7.503, -14.074], [0.005, 4.322, -12.136], [-3.985, 4.307, -12.13], [-4.026, 9.998, -12.139], [-1.979, 2.782, -11.979], [-6.024, 8.468, -11.99], [-2.007, 8.519, -11.87], [2.013, 7.068, -9.993], [-6.019, 7.059, -10.012], [0.016, 5.647, -10.082], [-4.005, 5.656, -10.086], [-4.018, 11.325, -10.088], [-1.994, 7.055, -9.957], [-2.005, 2.848, -8.019], [-6.016, 8.514, -8.028], [-2.004, 8.529, -8.005], [0.008, 4.259, -8.038], [-4.011, 4.266, -8.04], [-4.013, 9.94, -8.04], [-4.014, 5.676, -6.021], [-2.007, 7.095, -6.021], [-8.028, 5.676, -6.021], [-6.021, 7.095, -6.021], [0.0, 5.676, -6.021], [-2.007, 1.419, -6.021], [-2.007, 8.514, -4.014], [-4.014, 4.257, -4.014], [-6.021, 8.514, -4.014], [-4.014, 9.934, -4.014], [-2.007, 2.838, -4.014], [0.0, 4.257, -4.014], [-4.014, 5.676, -2.007], [-2.007, 7.095, -2.007], [0.0, 0.0, -2.007], [-6.021, 7.095, -2.007], [0.0, 5.676, -2.007], [-2.007, 1.419, -2.007], [-2.007, 8.514, 0.0], [-4.014, 4.257, 0.0], [-6.021, 8.514, 0.0], [-4.014, 9.934, 0.0], [-2.007, 2.838, 0.0], [0.0, 4.257, 0.0], [-4.014, 5.676, 2.007], [-2.007, 7.095, 2.007], [-8.028, 5.676, 2.007], [-6.021, 7.095, 2.007], [0.0, 5.676, 2.007], [-2.007, 1.419, 2.007], [-2.007, 8.514, 4.014], [-4.014, 4.257, 4.014], [2.007, 2.838, 4.014], [-4.014, 9.934, 4.014], [-2.007, 2.838, 4.014], [0.0, 4.257, 4.014], [-4.014, 5.676, 6.021], [-2.007, 7.095, 6.021], [-8.028, 5.676, 6.021], [-6.021, 7.095, 6.021], [0.0, 5.676, 6.021], [-2.007, 1.419, 6.021], [-4.116, 9.891, 7.991], [-4.001, 4.277, 7.986], [-1.978, 2.93, 7.955], [-2.034, 8.575, 7.994], [0.045, 4.33, 8.173], [-6.058, 8.377, 8.094], [3.84, 5.654, 9.966], [-3.81, 5.57, 10.065], [-2.012, 1.68, 10.052], [-2.092, 7.384, 10.118], [-6.03, 6.825, 10.086], [-0.062, 5.959, 10.22], [0.391, 3.144, 11.285], [-4.694, 9.949, 11.919], [-1.826, 9.883, 11.922], [-2.802, 3.333, 11.865], [-2.058, 6.153, 12.701], [1.5, 6.119, 13.082], [-0.795, 2.724, 13.772], [-4.656, 5.899, 13.826], [-5.175, 8.689, 14.29], [-3.678, 3.282, 14.814], [-0.723, 6.344, 15.158], [-7.351, 6.058, 15.093], [-2.464, 9.049, 15.84], [1.941, 5.874, 16.113], [-0.1, 3.778, 16.356], [-3.476, 6.453, 16.382], [-4.696, 9.575, 17.776], [-0.288, 7.258, 17.891], [-6.325, 7.303, 17.64], [-2.475, 4.305, 18.094], [-1.08, 1.524, 18.646], [-5.466, 4.628, 18.434], [0.742, 4.577, 20.007], [-3.176, 7.11, 19.918], [-4.321, 10.256, 20.607], [-0.158, 7.236, 20.847], [-6.57, 7.022, 20.786], [-2.46, 3.891, 20.879], [2.388, 6.653, 22.431], [-1.824, 9.417, 21.875], [-0.105, 3.279, 22.872], [-4.151, 5.989, 22.489], [-5.056, 8.891, 23.168], [-1.217, 6.043, 23.374]]}}, {"contact_face": "(011)", "contact_strains_percent": [-2.7, -3.8], "area_angstrom2": 68.4, "formula": "Al39As43Au12Y28", "electron_barrier_eV": 0.5, "hole_barrier_eV": 1.49, "interface_energy_J_per_m2": -0.63, "rough_electron_barriers_at_the_semiconductors_upper_and_lower_faces_from_the_field_in_its_middle_eV": [0.61, 0.4], "k_mesh": [4, 4, 1], "largest_force_eV_per_angstrom": 0.076, "relaxation_settled": true, "thickest_mixed_layer_angstrom": 6.0, "contact_atoms": 40, "contact_atoms_over_3.6_angstrom_from_the_semiconductors": 11, "structure_from_the_learned_potential": {"lattice_angstrom": [[4.014, 5.676, 0.0], [-8.028, 5.676, 0.0], [-4.915, -0.047, 42.446]], "species": ["Au", "Y", "Y", "Au", "Au", "Au", "Y", "Y", "Al", "As", "Y", "Y", "As", "Y", "As", "Y", "Y", "As", "As", "As", "Al", "Al", "Al", "As", "Al", "Al", "Al", "As", "As", "Al", "As", "Al", "As", "Al", "As", "Al", "As", "Al", "As", "Al", "As", "Al", "As", "Al", "As", "Al", "As", "Al", "As", "Al", "As", "Al", "As", "Al", "As", "Al", "As", "Al", "As", "Al", "As", "Al", "As", "Al", "As", "Al", "As", "Al", "As", "Al", "As", "As", "As", "As", "Al", "Al", "Al", "Al", "Al", "As", "As", "Al", "As", "Al", "Al", "As", "As", "As", "Y", "Al", "As", "As", "Y", "Y", "Y", "As", "Al", "Y", "Y", "As", "Au", "Au", "Au", "Y", "Au", "Al", "Y", "Y", "Y", "Y", "Y", "Y", "Au", "Au", "Au", "Au", "Y", "Y", "Y", "Y", "Y", "Y"], "cartesian_positions_angstrom": [[-3.427, 6.967, -17.122], [-1.242, 2.227, -16.961], [-1.826, 9.354, -16.637], [0.744, 4.152, -16.384], [-3.831, 11.375, -15.72], [-3.453, 2.588, -15.323], [-2.063, 5.455, -15.008], [-4.919, 8.356, -14.875], [0.042, 2.29, -14.292], [-1.996, 8.253, -13.99], [1.596, 5.702, -14.002], [-6.57, 5.248, -13.125], [-0.95, 5.098, -12.353], [-3.444, 3.089, -12.378], [-4.919, 9.681, -12.094], [-3.521, 6.974, -11.888], [0.519, 2.908, -11.388], [2.059, 7.236, -10.248], [-1.642, 7.965, -10.173], [-6.03, 6.638, -10.091], [-0.14, 6.045, -10.161], [-4.263, 11.095, -10.143], [-4.575, 4.658, -10.141], [0.009, 4.289, -8.249], [-6.037, 8.387, -8.104], [-1.971, 2.783, -8.072], [-1.968, 8.631, -7.879], [-4.09, 9.878, -8.016], [-3.907, 4.231, -7.87], [-4.014, 5.676, -6.021], [-2.007, 7.095, -6.021], [-8.028, 5.676, -6.021], [-6.021, 7.095, -6.021], [0.0, 5.676, -6.021], [-2.007, 1.419, -6.021], [-2.007, 8.514, -4.014], [-4.014, 4.257, -4.014], [-6.021, 8.514, -4.014], [-4.014, 9.934, -4.014], [-2.007, 2.838, -4.014], [0.0, 4.257, -4.014], [-4.014, 5.676, -2.007], [-2.007, 7.095, -2.007], [-0.0, 0.0, -2.007], [-6.021, 7.095, -2.007], [0.0, 5.676, -2.007], [-2.007, 1.419, -2.007], [-2.007, 8.514, 0.0], [-4.014, 4.257, 0.0], [-6.021, 8.514, 0.0], [-4.014, 9.934, 0.0], [-2.007, 2.838, 0.0], [0.0, 4.257, 0.0], [-4.014, 5.676, 2.007], [-2.007, 7.095, 2.007], [-8.028, 5.676, 2.007], [-6.021, 7.095, 2.007], [0.0, 5.676, 2.007], [-2.007, 1.419, 2.007], [-2.007, 8.514, 4.014], [-4.014, 4.257, 4.014], [2.007, 2.838, 4.014], [-4.014, 9.934, 4.014], [-2.007, 2.838, 4.014], [0.0, 4.257, 4.014], [-4.014, 5.676, 6.021], [-2.007, 7.095, 6.021], [-8.028, 5.676, 6.021], [-6.021, 7.095, 6.021], [0.0, 5.676, 6.021], [-2.007, 1.419, 6.021], [-0.034, 4.186, 8.022], [-3.994, 9.955, 8.053], [-4.02, 4.294, 8.072], [-5.995, 8.535, 7.99], [-1.99, 8.533, 7.994], [-2.075, 2.799, 8.041], [-4.059, 11.456, 10.007], [0.054, 5.567, 10.01], [-1.958, 7.059, 9.997], [-6.006, 7.146, 10.013], [-4.013, 5.674, 10.128], [1.96, 7.133, 10.08], [-2.085, 8.723, 11.766], [-5.913, 8.688, 11.896], [-3.993, 10.188, 12.12], [-4.041, 4.424, 12.226], [0.13, 4.462, 12.369], [0.594, 7.363, 12.59], [-0.424, 1.968, 13.174], [-2.06, 7.419, 13.918], [-6.027, 7.608, 14.109], [-6.008, 4.796, 14.31], [2.236, 4.776, 14.714], [-1.945, 4.706, 14.862], [-2.256, 1.906, 15.157], [-0.818, 8.129, 15.939], [-3.919, 7.454, 16.118], [0.314, 1.831, 16.379], [0.38, 4.61, 16.843], [-3.527, 10.33, 16.815], [-4.296, 4.689, 16.972], [-1.59, 6.155, 17.729], [1.046, 7.418, 18.055], [-5.092, 8.568, 18.484], [-6.039, 6.179, 18.603], [0.102, 3.348, 19.367], [-2.105, 8.744, 19.084], [3.17, 5.503, 19.797], [-3.319, 5.245, 19.861], [-0.223, 6.116, 21.213], [-4.947, 7.986, 21.287], [-6.454, 5.54, 21.28], [-2.452, 2.684, 20.89], [1.419, 4.352, 22.79], [-2.656, 6.94, 22.68], [-4.839, 3.535, 22.504], [-0.179, 2.015, 22.58], [-1.881, 4.52, 24.195], [-3.938, 10.138, 23.796], [0.951, 6.81, 24.494], [-5.093, 6.442, 24.476]]}, "structure_relaxed_in_r2scan": {"lattice_angstrom": [[4.014, 5.676, 0.0], [-8.028, 5.676, 0.0], [-4.91, -0.091, 42.439]], "species": ["Au", "Y", "Y", "Au", "Au", "Au", "Y", "Y", "Al", "As", "Y", "Y", "As", "Y", "As", "Y", "Y", "As", "As", "As", "Al", "Al", "Al", "As", "Al", "Al", "Al", "As", "As", "Al", "As", "Al", "As", "Al", "As", "Al", "As", "Al", "As", "Al", "As", "Al", "As", "Al", "As", "Al", "As", "Al", "As", "Al", "As", "Al", "As", "Al", "As", "Al", "As", "Al", "As", "Al", "As", "Al", "As", "Al", "As", "Al", "As", "Al", "As", "Al", "As", "As", "As", "As", "Al", "Al", "Al", "Al", "Al", "As", "As", "Al", "As", "Al", "Al", "As", "As", "As", "Y", "Al", "As", "As", "Y", "Y", "Y", "As", "Al", "Y", "Y", "As", "Au", "Au", "Au", "Y", "Au", "Al", "Y", "Y", "Y", "Y", "Y", "Y", "Au", "Au", "Au", "Au", "Y", "Y", "Y", "Y", "Y", "Y"], "cartesian_positions_angstrom": [[-3.417, 6.95, -17.113], [-1.288, 2.233, -16.937], [-1.831, 9.378, -16.702], [0.712, 4.144, -16.436], [-3.919, 11.302, -15.756], [-3.48, 2.637, -15.296], [-2.092, 5.379, -15.016], [-4.831, 8.435, -14.933], [0.14, 2.23, -14.319], [-1.99, 8.211, -14.02], [1.601, 5.721, -14.007], [-6.539, 5.228, -13.218], [-0.952, 5.123, -12.324], [-3.463, 3.08, -12.36], [-4.896, 9.728, -12.066], [-3.537, 7.026, -11.886], [0.548, 2.914, -11.457], [2.073, 7.232, -10.206], [-1.603, 7.956, -10.158], [-6.026, 6.649, -10.053], [-0.106, 6.032, -10.145], [-4.244, 11.125, -10.129], [-4.577, 4.671, -10.148], [0.006, 4.309, -8.211], [-6.062, 8.396, -8.105], [-1.966, 2.794, -8.074], [-1.977, 8.636, -7.888], [-4.102, 9.878, -8.01], [-3.913, 4.229, -7.862], [-4.014, 5.676, -6.021], [-2.007, 7.095, -6.021], [-8.028, 5.676, -6.021], [-6.021, 7.095, -6.021], [0.0, 5.676, -6.021], [-2.007, 1.419, -6.021], [-2.007, 8.514, -4.014], [-4.014, 4.257, -4.014], [-6.021, 8.514, -4.014], [-4.014, 9.934, -4.014], [-2.007, 2.838, -4.014], [0.0, 4.257, -4.014], [-4.014, 5.676, -2.007], [-2.007, 7.095, -2.007], [0.0, 0.0, -2.007], [-6.021, 7.095, -2.007], [0.0, 5.676, -2.007], [-2.007, 1.419, -2.007], [-2.007, 8.514, 0.0], [-4.014, 4.257, 0.0], [-6.021, 8.514, 0.0], [-4.014, 9.934, 0.0], [-2.007, 2.838, 0.0], [0.0, 4.257, 0.0], [-4.014, 5.676, 2.007], [-2.007, 7.095, 2.007], [-8.028, 5.676, 2.007], [-6.021, 7.095, 2.007], [0.0, 5.676, 2.007], [-2.007, 1.419, 2.007], [-2.007, 8.514, 4.014], [-4.014, 4.257, 4.014], [2.007, 2.838, 4.014], [-4.014, 9.934, 4.014], [-2.007, 2.838, 4.014], [0.0, 4.257, 4.014], [-4.014, 5.676, 6.021], [-2.007, 7.095, 6.021], [-8.028, 5.676, 6.021], [-6.021, 7.095, 6.021], [0.0, 5.676, 6.021], [-2.007, 1.419, 6.021], [-0.047, 4.179, 8.001], [-3.994, 9.957, 8.042], [-4.027, 4.299, 8.061], [-6.002, 8.539, 8.0], [-1.993, 8.527, 8.013], [-2.088, 2.794, 8.048], [-4.067, 11.456, 10.014], [0.037, 5.537, 10.013], [-1.956, 7.045, 9.988], [-6.017, 7.149, 10.005], [-4.021, 5.684, 10.126], [1.932, 7.105, 10.044], [-2.075, 8.703, 11.759], [-5.916, 8.681, 11.902], [-3.985, 10.157, 12.083], [-4.046, 4.438, 12.201], [0.142, 4.482, 12.387], [0.656, 7.418, 12.584], [-0.38, 1.926, 13.16], [-2.036, 7.434, 13.909], [-6.016, 7.608, 14.112], [-5.998, 4.772, 14.314], [2.242, 4.801, 14.663], [-1.862, 4.754, 14.921], [-2.23, 1.953, 15.177], [-0.715, 8.117, 15.896], [-3.868, 7.407, 16.184], [0.346, 1.839, 16.398], [0.483, 4.625, 16.885], [-3.547, 10.338, 16.815], [-4.424, 4.67, 17.014], [-1.58, 6.22, 17.707], [1.022, 7.42, 18.099], [-5.155, 8.603, 18.469], [-6.073, 6.194, 18.602], [0.071, 3.376, 19.379], [-2.131, 8.814, 19.143], [3.129, 5.498, 19.824], [-3.3, 5.256, 19.814], [-0.233, 6.147, 21.256], [-4.961, 7.97, 21.289], [-6.443, 5.517, 21.235], [-2.47, 2.722, 20.911], [1.409, 4.343, 22.766], [-2.664, 6.971, 22.692], [-4.84, 3.566, 22.528], [-0.19, 2.001, 22.581], [-1.859, 4.505, 24.139], [-3.921, 10.122, 23.742], [0.92, 6.804, 24.52], [-5.141, 6.455, 24.515]]}}], "notes_on_the_results": {"notes": ["in cells 1 and 2 the two interfaces together are rich in the semiconductor's anions, as the search could choose among a face's endings and add atoms; a real contact with fewer to draw on could have another barrier", "in all of its cells the two crystals have mixed, so the interface isn't abrupt: the barrier there is that of the mixed layer found, and not of the contact's own crystal and face, and the interface energy includes the heat of that reaction, as far as this thin cell and short search let it go", "the search could add or remove atoms at the chemical potentials given, as if from a reservoir, and the interface energy includes what that gained; had the two crystals been their only source, with pure elements left over, the same cells would give −0.13 J/m², or less if those elements reacted in turn"]}, "run_times": ["structure search with the learned potential PET-MAD, 2 runs (121 to 122 atoms): 473 to 509 s each on 16 vCPUs (AMD EPYC, Intel Xeon).", "r²SCAN relaxation in our DFT code (122 atoms): 141 s on 16 vCPUs (Intel Xeon).", "r²SCAN single point in our DFT code (122 atoms): 1,805 s on 16 vCPUs (Intel Xeon).", "structure search with the learned potential PET-MAD (122 atoms): 508 s on 16 vCPUs (Intel Xeon).", "r²SCAN relaxation of a contact's cell in our DFT code (122 atoms): 110 s on 16 vCPUs (Intel Xeon).", "r²SCAN single point of a contact's cell in our DFT code (122 atoms): 104 s on 32 vCPUs (AMD EPYC).", "r²SCAN single point of the bulk semiconductor in our DFT code (2 atoms): 6 s on 16 vCPUs (AMD EPYC).", "r²SCAN single points of the bulk references in our DFT code, 4 runs (1 to 12 atoms): 4 to 16 s each on 8 vCPUs (AMD EPYC, Intel Xeon).", "r²SCAN single points of the bulk references in our DFT code, 2 runs (1 to 2 atoms): 5 s each on 16 vCPUs (AMD EPYC)."]}